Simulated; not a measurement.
{"material": "amorphous Ge₃₉Te₆₁", "family": "selector and phase-change alloys", "design": {"base": "Ge", "second": "Te", "second_percent": 61, "third": null, "third_percent": 0, "fourth": null, "fourth_percent": 0}, "nominal_atomic_percent": {"Ge": 39.0, "Te": 61.0}, "method": "One cell of this glass, which learned potentials quenched from the melt and DFT then relaxed. One cell's values scatter about the glass's. The melts were cooled under a load, which was chosen to bring six trial glasses near their measured densities. So fast a quench leaves more disorder than a real glass has, and the composition may really crystallise or unmix. VASP then calculated the cells in r²SCAN+rVV10 at one k-point, without spin. A cell counts as relaxed if no force is over 0.15 eV/Å. A learned potential proposes how the ions follow a strain or a field, and directions in which it slides are pinned. That can leave one cell's modulus a fifth too high. The moduli are Voigt's averages, an upper bound. Neighbours are counted within 0.4 Å of the sum of their covalent radii but not across four-membered rings, and their means are over the atoms. The mean bond length averages each kind of bond's median. The formation energy is from the elements' crystals and molecules, whose runs had their own cutoff and k-meshes, with no correction. The electrons' responses are plain r²SCAN's. The spectrum is of independent electrons on a finer mesh, with the empty bands raised by HSE06's shift. Tauc's line is fitted where α is 100,000 to 400,000 per cm. The index is at 1550 nm, from that spectrum alone. The index leaves out the defects' absorption, below the Tauc gap or under 0.25 eV in r²SCAN. A nearly gapless cell's index can be a fifth from the others'.", "check_against_measurements": {"summary": "Against measurements on chalcogenide films and glasses, this method's mean error, and its root-mean-square error in a change, were: density 3% low and 4% (32 cases, and 1 with no value); Young's modulus 14% low and 20% (32 cases); index 7% high and 11% (18 cases); dielectric constant κ 4% high and 24% (8 cases, and 2 with no value); Tauc gap 22% low and 29% (27 cases). Over amorphous materials of all sorts, they were 1% high and 2% for 50 bond lengths, and 1% high and 13% for 53 coordination numbers. Between like materials the Tauc gap did no better than predicting no change. There were too few cases to judge dielectric constant κ. No formation energy or thermal conductivity was compared.", "properties": {"density": {"bar": "met", "least_change_taken_as_resolved": "10%"}, "Young's modulus": {"bar": "missed, with an error in a change of 20%, against a bar of 13% and 44% for predicting no change", "least_change_taken_as_resolved": "22%"}, "refractive index": {"bar": "missed, with an error in a change of 11%, against a bar of 3.5% and 22% for predicting no change", "least_change_taken_as_resolved": "13%"}, "mean bond length": {"bar": "missed, with an error in a change of 2.7% among films, against a bar of 2% and 22% for predicting no change", "least_change_taken_as_resolved": "4%"}, "mean coordination number": {"bar": "missed, with an error in a change of 13% (15% among films), against a bar of 10% and 69% for predicting no change", "least_change_taken_as_resolved": "17%"}}, "failed": {"Tauc gap, between like materials": "an error in a change of 29%, against a bar of 9% and 24% for predicting no change"}}, "atoms_in_the_cell": {"Ge": 39, "Te": 61}, "density_g_per_cm3": 5.558, "youngs_modulus_gpa": 24.188, "mean_coordination": 2.8, "mean_bond_length_angstrom": 2.743, "formation_energy_ev_per_atom": 0.064, "bulk_modulus_gpa": 19.877, "shear_modulus_gpa": 9.323, "failures": [], "structure_from_the_learned_potential": {"cubic_cell_side_angstrom": 14.537, "positions_angstrom": {"Ge": [[3.334, 0.05, 3.429], [10.894, 14.445, 2.881], [7.963, 5.375, 11.169], [9.284, 13.442, 13.817], [9.026, 13.321, 7.133], [7.211, 12.961, 2.431], [7.542, 12.388, 10.437], [4.092, 7.886, 2.214], [12.493, 4.041, 1.303], [7.97, 5.874, 7.335], [2.048, 7.419, 13.103], [13.526, 0.407, 13.557], [2.356, 4.839, 1.193], [1.499, 5.469, 7.976], [10.939, 13.505, 10.66], [3.606, 10.595, 10.304], [13.171, 14.358, 10.026], [12.021, 0.36, 6.337], [9.714, 2.94, 5.061], [4.866, 3.348, 8.37], [2.05, 10.699, 4.024], [10.107, 3.906, 13.875], [5.627, 12.817, 13.748], [10.072, 6.412, 3.027], [7.71, 9.542, 1.543], [1.064, 1.735, 0.026], [9.204, 7.278, 5.224], [12.06, 7.724, 7.749], [5.376, 11.363, 7.346], [1.187, 9.946, 7.436], [0.065, 8.509, 10.492], [4.939, 4.954, 6.54], [4.905, 1.853, 14.532], [13.338, 4.982, 5.107], [12.002, 5.972, 11.834], [13.324, 8.974, 4.298], [6.736, 5.321, 0.398], [1.94, 2.409, 6.227], [1.61, 1.827, 9.692]], "Te": [[14.431, 3.292, 7.605], [7.351, 3.409, 9.086], [13.643, 5.128, 13.636], [14.18, 14.192, 7.659], [14.437, 12.448, 11.3], [4.62, 5.078, 2.461], [7.469, 0.375, 0.743], [9.351, 7.514, 9.491], [14.484, 11.344, 5.393], [7.743, 11.285, 12.979], [9.89, 11.581, 9.19], [5.333, 11.317, 1.587], [3.956, 12.37, 4.696], [10.122, 1.192, 7.881], [13.225, 10.915, 1.733], [13.306, 10.032, 8.817], [2.608, 4.836, 5.367], [12.672, 6.461, 2.818], [11.305, 1.547, 0.121], [6.094, 10.019, 9.699], [2.597, 8.193, 9.87], [3.314, 11.481, 12.739], [0.561, 3.257, 2.253], [3.182, 8.508, 4.769], [6.856, 14.119, 4.786], [3.08, 4.184, 10.062], [9.392, 11.589, 2.141], [14.465, 9.161, 12.946], [4.375, 8.833, 13.439], [7.017, 4.578, 5.064], [2.922, 14.431, 0.798], [2.341, 12.162, 8.667], [1.44, 10.772, 1.457], [2.742, 3.569, 13.487], [7.509, 3.286, 13.312], [1.555, 7.294, 1.307], [6.311, 13.737, 8.366], [5.531, 7.145, 7.698], [2.526, 0.107, 11.734], [11.946, 12.317, 12.788], [10.947, 9.29, 5.595], [5.321, 1.727, 3.785], [12.219, 1.97, 4.249], [8.92, 0.37, 11.458], [3.786, 1.083, 7.58], [5.168, 0.898, 11.983], [10.138, 7.943, 0.874], [13.606, 2.071, 11.243], [7.678, 10.943, 5.841], [1.057, 0.631, 4.54], [13.731, 6.107, 9.854], [10.867, 8.341, 11.673], [8.087, 7.225, 13.567], [13.358, 13.676, 2.002], [7.082, 8.753, 4.144], [11.12, 12.79, 5.197], [14.351, 7.27, 6.237], [10.414, 4.037, 11.104], [5.141, 6.012, 12.859], [10.961, 4.953, 6.441], [9.292, 4.031, 2.431]]}}, "structure_relaxed_by_dft": {"cubic_cell_side_angstrom": 14.693, "positions_angstrom": {"Ge": [[3.399, 0.08, 3.458], [10.909, 14.479, 3.0], [8.025, 5.242, 11.361], [9.583, 13.415, 14.103], [8.96, 13.596, 7.38], [7.262, 13.187, 2.45], [7.645, 12.625, 10.77], [4.149, 8.111, 2.18], [12.83, 4.159, 1.194], [7.86, 5.865, 7.635], [2.043, 7.426, 13.207], [13.702, 0.366, 13.739], [2.384, 4.939, 1.265], [1.389, 5.454, 8.016], [11.135, 13.51, 10.867], [3.667, 10.68, 10.449], [13.308, 14.398, 10.068], [12.06, 0.33, 6.4], [9.789, 2.986, 5.009], [4.796, 3.354, 8.498], [2.036, 10.888, 4.039], [10.368, 4.076, 13.977], [6.031, 12.832, 13.759], [10.164, 6.503, 3.087], [7.694, 9.712, 1.629], [1.042, 1.777, 0.114], [9.267, 7.314, 5.355], [12.275, 7.75, 7.749], [5.491, 11.701, 7.54], [1.147, 9.994, 7.526], [0.067, 8.61, 10.601], [4.936, 4.994, 6.677], [4.952, 1.857, 0.104], [13.471, 5.018, 5.059], [12.158, 6.113, 12.02], [13.371, 9.01, 4.33], [6.638, 5.511, 0.185], [1.907, 2.377, 6.334], [1.579, 1.655, 9.79]], "Te": [[14.451, 3.328, 7.554], [7.321, 3.453, 9.246], [13.998, 5.048, 13.649], [14.285, 14.347, 7.662], [0.07, 12.509, 11.211], [4.748, 5.289, 2.42], [7.54, 0.356, 0.669], [9.571, 7.578, 9.44], [14.594, 11.351, 5.459], [8.223, 11.216, 13.165], [9.901, 11.791, 9.32], [5.367, 11.635, 1.488], [3.98, 12.532, 4.721], [10.243, 1.229, 8.019], [13.252, 10.971, 1.779], [13.407, 10.078, 8.866], [2.629, 4.828, 5.448], [12.783, 6.633, 2.713], [11.614, 1.75, 0.201], [6.195, 10.229, 9.816], [2.62, 8.25, 10.039], [3.493, 11.494, 12.942], [0.521, 3.331, 2.343], [3.183, 8.693, 4.764], [6.862, 14.241, 4.857], [2.889, 4.122, 10.115], [9.44, 11.749, 2.101], [14.629, 9.179, 13.091], [4.464, 8.779, 13.464], [7.034, 4.742, 5.202], [2.993, 14.632, 0.807], [2.293, 12.251, 8.832], [1.331, 10.947, 1.482], [2.683, 3.629, 13.704], [7.763, 3.433, 13.512], [1.575, 7.419, 1.292], [6.458, 14.093, 8.533], [5.469, 7.177, 7.911], [2.707, 0.128, 11.814], [12.285, 12.299, 12.893], [11.071, 9.32, 5.696], [5.381, 1.748, 3.79], [12.279, 1.902, 4.274], [9.234, 0.318, 11.762], [3.876, 1.069, 7.591], [5.286, 1.079, 12.204], [10.09, 8.188, 0.989], [13.802, 1.951, 11.359], [7.753, 11.299, 5.878], [1.073, 0.641, 4.541], [13.874, 6.204, 9.983], [10.689, 8.422, 11.802], [8.353, 7.284, 13.647], [13.397, 13.734, 2.079], [7.15, 8.98, 4.273], [11.125, 12.921, 5.281], [14.551, 7.296, 6.153], [10.635, 4.113, 11.179], [5.092, 5.897, 12.788], [11.061, 5.032, 6.342], [9.383, 4.115, 2.438]]}}, "run_times": ["melt and quench on a learned NEP in LAMMPS, and an anneal on PET-MAD-S 1.6, 6 runs (100 atoms): 692 to 911 s each on 4 vCPUs (Intel Xeon).", "r²SCAN+rVV10 relaxation in VASP, 6 runs (100 atoms): 716 to 2,021 s each on 16 vCPUs (AMD EPYC, Intel Xeon).", "r²SCAN response to a field in VASP, 3 runs (100 atoms): 1,626 to 4,010 s each on 16 vCPUs (AMD EPYC, Intel Xeon).", "r²SCAN+rVV10 force constants in VASP, 3 runs (100 atoms): 577 to 1,192 s each on 16 vCPUs (AMD EPYC, Intel Xeon).", "r²SCAN+rVV10 elastic constants in VASP, 6 runs (100 atoms): 863 to 1,800 s each on 16 vCPUs (AMD EPYC, Intel Xeon).", "HSE06 levels in VASP, 4 runs (100 atoms): 159 to 262 s each on 16 vCPUs (AMD EPYC).", "r²SCAN optical spectrum in VASP, 4 runs (100 atoms): 444 to 688 s each on 16 vCPUs (AMD EPYC, Intel Xeon).", "r²SCAN response to a field in VASP, with no result: 112 s on 16 vCPUs (AMD EPYC)."]}